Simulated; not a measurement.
{"formula": "NaCaYCl6", "space_group": "P-31c", "property": "effective masses", "method": {"name": "r²SCAN+rVV10 without spin–orbit coupling or phonons, as the bare bands' conductivity masses, averaged over each edge's carriers at 300 K", "program": "The DFT code and BoltzTraP2 26.3.1", "known_error": "In our tests against HSE06 with spin–orbit coupling, r²SCAN's mean masses were 8% off for the electrons of 12 semiconductors and 13% off for the holes of nine, which were mostly too light."}, "notes": ["A carrier's mass is the harmonic mean over directions.", "The distance to the next band is the least at one k-point, among the states within 0.1 eV of the edge.", "The remaining notes are on the crystal's structure and ground state.", "The gap of a halide in r²SCAN+rVV10 is typically 25 to 35% too narrow, by our tests."], "values": {"electron_mass_mₑ": 1.8, "electron_masses_by_direction_mₑ": {"in the ab plane": 1.4, "along c": 4.2}, "electron_density_of_states_mass_mₑ": 4.1, "effective_density_of_conduction_states_at_300_K_per_cm3": 2.1e+20, "conduction_bottom_at": "M", "distance_to_the_next_conduction_band_eV": 0.0, "hole_mass_mₑ": 2.5, "hole_masses_by_direction_mₑ": {"in the ab plane": 7.8, "along c": 1.1}, "hole_density_of_states_mass_mₑ": 3.6, "effective_density_of_valence_states_at_300_K_per_cm3": 1.7e+20, "valence_top_at": "Γ", "distance_to_the_next_valence_band_eV": 0.02}, "structure": {"cell": {"a": 6.869, "c": 11.932}, "sites": [["Na", "2b", 0, 0, 0], ["Ca", "2c", "1/3", "2/3", 0.25], ["Y", "2d", "2/3", "1/3", 0.25], ["Cl", "12i", 0.0094, 0.3521, 0.6269]], "relaxed_in": "r²SCAN+rVV10", "starting_structure": "a calculated one from the Alexandria database"}, "ground_state": {"method": "r²SCAN+rVV10", "program": "dft", "energy_above_hull_meV_per_atom": 7, "magnetic_order": "none"}, "run_times": {"this_property": ["r²SCAN+rVV10 single point with band energies, 5 runs (18 atoms, 32 k-points): from 11 s (bands at 24 k-points) to 40 s (bands at 320 k-points) on 16 vCPUs (Intel Xeon), summing to 2.2 min.", "BoltzTraP2, band interpolation and Boltzmann transport (18 atoms, 16 bands, 381 irreducible k-points): 7 s on 4 vCPUs (AMD EPYC).", "Together these used 36 vCPU-minutes."]}}